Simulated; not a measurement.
{"formula": "SrCaS2", "space_group": "P6_3/mmc", "property": "orbital make-up of the electronic states", "method": {"name": "r²SCAN+rVV10, with Löwdin's projections of the states", "program": "our DFT code", "known_error": "In our tests on 61 crystals, our DFT code and VASP agreed within 0.05 eV on a centre and 1 point on a share nine times in ten, but another choice of orbitals often changes a share by 10 to 60% of itself, and typically moves a centre by 0.1 eV, or by 0.3 for an early metal's d and 0.7 for a metal's p."}, "notes": ["Our DFT code projects the states on free atoms' orbitals, made orthogonal by Löwdin's method, and our own script averages over energy, so counts and shares are approximate.", "A shell's centre is the mean energy of the middle 80% of its filled states, over all its element's atoms, and its marks are the means around their 10% and 90% points. Its count includes its share of the bonds, so a formally empty shell has one too.", "Energies are from the valence-band top, and states are counted down to −17 eV. A shell may have gaps between its marks, so its centre is a mean and needn't be a level. Weight in a distant band can pull a mark far out, and the centre too.", "The shares of the highest filled and the lowest empty state are means over any states that are degenerate with them. Those within 0.3 eV can differ, since a flatter band nearby can outweigh that state.", "The rest of the states lies in shells that aren't named, such as most elements' outer s, or in no orbital, as between the atoms. Most metals' empty p shells aren't projected on, so their neighbours' counts and shares take in part of that weight.", "The empty d shells of Sr and Ca are projected on for the shares, and not for the counts.", "The d shells of Sr and Ca are wide enough to take in part of the neighbours' states, so their weight in the filled states can be too high.", "The remaining notes are on the crystal's structure and ground state.", "The gap in r²SCAN+rVV10 is typically 20 to 30% too narrow, by our tests."], "caution": "The crystal's structure or ground state is in some doubt; see the notes after the results.", "structure": {"cell": {"a": 4.08, "c": 13.842}, "sites": [["Sr", "2c", "1/3", "2/3", 0.25], ["Ca", "2a", 0, 0, 0], ["S", "4f", "1/3", "2/3", 0.6166]], "relaxed_in": "r²SCAN+rVV10", "starting_structure": "a calculated one from the Alexandria database"}, "values": {"filled_shells": {"S 3p": {"electrons_per_atom": 5.5, "centre_eV": -1.46, "lower_mark_eV": -2.5, "upper_mark_eV": -0.7}}, "shares_within_0.3_eV_of_the_valence_band_top_percent": {"S 3p": 93, "Sr 4d": 3, "Ca 3d": 1, "the rest": 2}, "shares_within_0.3_eV_of_the_conduction_band_bottom_percent": {"Sr 4d": 52, "Ca 3d": 37, "S 3p": 2, "the rest": 9}, "shares_of_the_highest_filled_state_percent": {"S 3p": 98, "the rest": 2}, "shares_of_the_lowest_empty_state_percent": {"Sr 4d": 51, "Ca 3d": 40, "S 3p": 1, "the rest": 8}}, "ground_state": {"method": "r²SCAN+rVV10", "program": "our DFT code", "energy_above_hull_meV_per_atom": 63, "magnetic_order": "none"}, "notes_on_the_results": {"notes": ["The remaining notes are on the crystal's structure and ground state.", "Another structure of this formula, one from Alexandria in space group R-3m, lies 50 meV per atom below the crystal."]}, "run_times": {"this_property": ["Our DFT code, r²SCAN+rVV10 single point with density of states, 2 runs (8 atoms, 147 k-points, 1,024-point k-mesh for the density of states): 10 to 13 s each on 16 vCPUs (Intel Xeon).", "Of these, the runs added for the analysis of the shells (methods run: r²SCAN+rVV10) used 2.7 vCPU-minutes.", "Of these, the runs added for the analysis of the band edges (methods run: r²SCAN+rVV10) used 3.5 vCPU-minutes.", "A calculation may also rest on runs that weren't added for it."]}}